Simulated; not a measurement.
{"step": "O–H → H on another O, sought towards the channel's middle, in a cell of charge +1", "site": "one of the stack's own O atoms", "place": "1.3 Å into the amorphous In₂O₃ from interface 1, amorphous In₂O₃ under amorphous HfO₂", "stack": "amorphous HfO₂ on amorphous In₂O₃", "series": ["a proton's hop in amorphous In₂O₃, towards the channel's middle, in a stack of amorphous HfO₂ on amorphous In₂O₃, by its depth at interface 1, amorphous In₂O₃ under amorphous HfO₂"], "model": "The clean cell has 250 atoms and is 11.0 × 11.0 Å in the plane. It repeats 14 Å of amorphous In₂O₃ and 12 Å of amorphous HfO₂, with no vacuum. The periodic stack has 14 Å of amorphous In₂O₃ and 12 Å of amorphous HfO₂, with two abrupt interfaces and no hydrogen. Both glasses were melted and quenched together, with walls to keep their cations from mixing, on the learned potential NEP89, and then annealed on the learned potential PET-MAD, while a restraint kept the layers from polarising along the normal. This one was chosen from 8 that r²SCAN relaxed, by their energies, gaps, built-in fields and odd coordinations. r²SCAN aged it by keeping whichever of 420 local disturbances lowered it without ordering the glass further, and relaxed its atoms and its period at a fixed area. It is one model of many possible local structures.", "method": "Plane-wave PAW DFT in our DFT code, with waves that fade out about a cutoff of 510 eV and end at 561, the one k-point (¼, ¼, ¼) and 0.01 eV of Gaussian smearing. A model of springs sketched routes for this step, with its possible partners and the sides from which they meet. A learned potential followed those, and proposed 4 routes. The meta-GGA r²SCAN took a single point at each one's top, and relaxed the ends of the lowest 2, with all atoms free in a fixed lattice. It ran a climbing-image nudged elastic band of five inner images on 1 of them. The screened hybrid HSE06 then relaxed that route's ends and band again. The values in the double range-separated hybrid HISS are single points on HSE06's structures. A charge's periodic images are removed by this study's own solution of Komsa and Pasquarello's model for layered dielectrics. A band edge is the bulk's in the same functional, lined up by the potential in its layer. Every functional's start, top and end were solved with a search for lower electronic states. This is one step at one site of one model, and another mechanism can be lower. The energies have no vibrations, tunnelling or temperature.", "known_errors": "Against 10 measured activation energies of H₂'s reaction with dangling bonds and of the H's loss, with zero-point terms, HSE06 was 0.35 eV off on average (16% of their size). That missed our marks, but beat predicting no change between like cases. The others' mean misses were: HISS 0.36 eV (17%), r²SCAN 0.39 eV (18%). At the Si and Ge of a channel, its barriers counted from H₂ in the gas were on average 0.33 eV too low (21%), and its energies to free an H atom 0.48 eV too high (18%). Some of the measured barriers count from H₂ dissolved in the oxide, which could move that first error by 0.1 eV (6%) either way. Those are all in Si, SiGe, SiC or SiO₂, and no other material's, passivant's or step's energy was checked. In 162 cases drawn at random, a wider search from another seed found a top over 0.1 eV lower in r²SCAN for 11, by up to 1.05 eV (65% of its barrier). In 124 cases, VASP's r²SCAN barrier on the same structures differed by 0.01 eV on average (0.9%).", "notes": ["The two paths differ in whether In29–O91 changes, so some of the functionals' spread may come from that."], "conventions": "The reaction energy is the end's less the start's. Each is this route's own local minimum, with the reactants or the products side by side, and their lowest form can lie well under it. Atoms keep their numbers in the clean stack, but for added ones and the site's own H, which follow those, and z runs across the layers. Each near atom is given in one periodic image, so a bond may cross the cell's edge. An IAO charge is an atom's charge in our DFT code's intrinsic atomic orbitals. This thin cell's gap is wider than the bulk's, so it can hold a carrier on atoms that it would leave in a thick layer.", "bonds_in_HSE06": {"broken": ["O91–H251"], "formed": ["In1–O91", "O57–H251"]}, "barrier_eV": {"HSE06": 0.11, "HISS": 0.13, "r²SCAN": 0.09}, "reverse_barrier_eV": {"HSE06": 0.54, "HISS": 0.58, "r²SCAN": 0.57}, "reaction_energy_eV": {"HSE06": -0.43, "HISS": -0.45, "r²SCAN": -0.49}, "agreement_of_the_functionals": {"spread_of_the_barrier": "0.04 eV, or 36% of HSE06's barrier", "all_give_the_reaction_energy_one_sign": true}, "paths": {"HSE06": {"distance_along_it_angstrom": [0.0, 0.43, 0.78, 1.07, 1.39, 1.69, 2.01], "uncorrected_energy_eV": [0.0, 0.01, 0.11, -0.12, -0.32, -0.42, -0.44], "lengths_angstrom": {"In1–O91": [2.81, 2.61, 2.45, 2.42, 2.3, 2.23, 2.21], "O57–H251": [1.61, 1.59, 1.25, 1.02, 0.98, 0.97, 0.97], "O91–H251": [1.0, 1.01, 1.18, 1.52, 1.8, 2.04, 2.21]}}, "r²SCAN": {"distance_along_it_angstrom": [0.0, 0.49, 0.92, 1.25, 1.59, 1.96, 2.26], "uncorrected_energy_eV": [0.0, 0.0, 0.09, -0.17, -0.37, -0.48, -0.49], "lengths_angstrom": {"In1–O91": [2.84, 2.66, 2.48, 2.43, 2.31, 2.24, 2.23], "In29–O91": [2.47, 2.82, 3.03, 3.15, 3.28, 3.34, 3.37], "O57–H251": [1.62, 1.63, 1.27, 1.02, 0.98, 0.97, 0.98], "O91–H251": [1.01, 1.01, 1.18, 1.57, 1.85, 2.13, 2.26]}}}, "hydrogen's_vibrations_in_r²SCAN": {"moving_atoms_with_all_others_held": ["H251"], "harmonic_modes_per_cm": {"start": [1140, 1229, 2737], "top": ["829i", 1438, 1521], "end": [795, 956, 3407]}, "zero_point_energy_to_add_eV": {"barrier": {"H": -0.133, "D": -0.094}, "reverse_barrier": {"H": -0.136, "D": -0.096}, "reaction_energy": {"H": 0.003, "D": 0.002}}}, "rates": {"about": "Estimates as (kT/h) exp(−barrier/kT), with any zero-point term above, and with no entropy or tunnelling. They are for atoms that already lie as at that end, so the supply of a reactant isn't in them. A barrier under 0.15 eV has none, nor has a path with no top between its ends, or an end that is held or that lies over a dip. The isotope ratio is from the harmonic partition functions of the modes above. An error of 0.1 eV is a factor of 18 at 125 °C, and of 6 at 400 °C.", "reverse at 125 °C": {"log10_per_second": {"HSE06": 7.8, "HISS": 7.3, "r²SCAN": 7.4}, "spread_in_decades": 0.5, "rate_over_that_with_D_for_every_moving_H": 3.6}, "reverse at 400 °C": {"log10_per_second": {"HSE06": 10.1, "HISS": 9.8, "r²SCAN": 9.9}, "spread_in_decades": 0.3, "rate_over_that_with_D_for_every_moving_H": 2.3}}, "electrons_in_HSE06": {"gap of amorphous In₂O₃, eV": 2.04, "start": {"iao_charges": {"H251": 0.35, "O57": -0.83, "O91": -0.78}}, "top": {"iao_charges": {"H251": 0.35, "O57": -0.79, "O91": -0.83}}, "end": {"iao_charges": {"H251": 0.37, "O57": -0.73, "O91": -0.84}}}, "ends_in_HSE06": {"start": [{"atom": "H251", "bonds_angstrom": {"O91": 1.002}}, {"atom": "O57", "bonds_angstrom": {"In1": 2.035, "In8": 2.101, "In46": 2.207}, "bond_angles_degrees": [108.2, 109.2, 134.4]}, {"atom": "O91", "bonds_angstrom": {"H251": 1.002, "In17": 2.111, "In18": 2.459, "Hf146": 2.764}, "bond_angles_degrees": [85.3, 86.6, 92.0, 94.3, 138.0, 176.8]}], "end": [{"atom": "H251", "bonds_angstrom": {"O57": 0.973}}, {"atom": "O57", "bonds_angstrom": {"H251": 0.973, "In1": 2.177, "In8": 2.187, "In46": 2.329}, "bond_angles_degrees": [87.5, 99.4, 104.2, 106.9, 109.7, 141.0]}, {"atom": "O91", "bonds_angstrom": {"In17": 2.092, "In1": 2.213, "Hf146": 2.262, "In18": 2.278}, "bond_angles_degrees": [96.8, 97.0, 98.1, 101.4, 105.5, 149.9]}]}, "near_atoms_in_HSE06_angstrom": {"start": {"H251": [-0.17, 0.04, 0.22], "O91": [-0.18, -0.06, 1.22], "O57": [0.38, 0.05, -1.3], "In1": [1.56, -1.41, -0.53], "O112": [-2.25, -0.09, -0.31], "In17": [1.34, 1.38, 1.45], "In18": [-1.9, -1.77, 0.83], "In8": [-1.32, -0.82, -2.19], "O225": [2.66, 0.53, -0.01], "O115": [-0.75, -2.51, -0.87], "In29": [-2.21, 1.47, 1.25], "In46": [1.66, 1.79, -1.78], "O102": [-0.44, 2.65, 1.95], "O120": [1.45, 2.95, -0.09], "O90": [2.07, -2.28, 1.27], "O60": [-0.71, -2.48, 2.4], "Hf146": [1.14, -1.53, 3.15], "O126": [2.34, -0.02, 2.83], "O64": [0.01, 2.09, -3.1], "O116": [-2.87, -0.71, 2.52], "O79": [-0.29, -1.16, -3.99], "O106": [-0.36, -0.49, 4.08], "O97": [2.48, 0.71, -3.34]}, "top, those over 0.1 Å from the start": {"H251": [0.0, 0.0, 0.0], "O91": [0.05, -0.33, 1.13], "O57": [0.32, 0.1, -1.2], "In18": [-1.81, -1.71, 0.85], "In29": [-2.3, 1.54, 1.23], "O102": [-0.46, 2.56, 1.9], "O90": [2.12, -2.37, 1.29]}, "end, those over 0.1 Å from the start": {"H251": [-0.33, 0.4, -0.67], "O91": [0.22, -0.54, 1.26], "O57": [0.27, 0.15, -1.39], "In1": [1.41, -1.42, -0.39], "O112": [-2.13, 0.04, -0.28], "In17": [1.29, 1.25, 1.42], "In18": [-1.73, -1.65, 0.87], "In8": [-1.41, -0.91, -2.3], "In29": [-2.34, 1.6, 1.24], "In46": [1.76, 1.89, -1.81], "O102": [-0.47, 2.51, 1.87], "O90": [2.13, -2.48, 1.28], "O60": [-0.75, -2.59, 2.47], "O126": [2.46, -0.11, 2.77], "O64": [0.08, 2.19, -3.13]}}, "run_times": ["r²SCAN relaxation in our DFT code (250 atoms): 114 s on 16 vCPUs (AMD EPYC).", "r²SCAN single point with a search for lower states in our DFT code, 4 runs (250 to 251 atoms): 163 to 410 s each on 32 vCPUs (AMD EPYC, Intel Xeon).", "sketches of the reaction's routes from a model of springs: 4 s on 2 vCPUs (AMD EPYC).", "searches for saddles and their ends with a learned potential, and not DFT (251 atoms): 27 s on one shared H100.", "r²SCAN single point in our DFT code, 4 runs (251 atoms): 96 to 114 s each on 16 vCPUs (AMD EPYC, Intel Xeon).", "r²SCAN relaxation of a reaction's end in our DFT code, 4 runs (251 atoms): 172 to 370 s each on 16 vCPUs (AMD EPYC).", "r²SCAN elastic band in our DFT code (251 atoms): 599 s on 32 vCPUs (AMD EPYC).", "HSE06 relaxation in our DFT code (250 atoms): 29 s on one H200.", "HSE06 single point with a search for lower states in our DFT code, 4 runs (250 to 251 atoms): 55 to 66 s each on one H200.", "HSE06 relaxation of a reaction's end in our DFT code, 2 runs (251 atoms): 25 to 28 s each on one H200.", "HSE06 elastic band in our DFT code (251 atoms): 114 s on one H200.", "HISS single point with a search for lower states in our DFT code, 4 runs (250 to 251 atoms): 83 to 111 s each on one H200.", "r²SCAN displacements of hydrogen in our DFT code, 3 runs (251 atoms): 240 to 421 s each on 16 vCPUs (AMD EPYC)."]}